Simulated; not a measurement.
{"title": "A matched pair for the selective deposition of Ga₂O₃: GaMe₃, with SiMe₃(NMe₂) as the inhibitor, on TiN(100) and on SiO₂", "precursor": "GaMe₃ [trimethylgallium]", "inhibitor": "SiMe₃(NMe₂) [(dimethylamino)trimethylsilane]", "co-reactant": "H₂O [water]", "series": ["Selective deposition: each precursor, after SiMe₃(NMe₂) [(dimethylamino)trimethylsilane], on two surfaces. The first is bare TiN(100), and the second is amorphous SiO₂ with 4.1 OH per nm²"], "method": "Plane-wave PAW DFT, on periodic slabs. Learned potentials quenched any glass and proposed the poses and paths, and r²SCAN+rVV10 refined the lowest, so it gives the structures, bond lengths and charges. The other functionals' energies are single points on those structures, with hybrids only where the slab has a gap. A lower pose or path may exist, and only a few sorts of first reaction were searched. On a layer those were up to three sorts at what is left of the surface, and one attack on the inhibitor.", "known_errors": "Such calculations failed our test of whether they predict a measured selectivity. A kinetic rule, which we fixed beforehand, turned their energies into a call of growth on one surface, on the other, or with no selectivity. It was right for 22 of 50 published cases (44%), where always saying “no selectivity” is right for 25. Of the 25 selective cases it got 6 and had 3 backwards, and it called 9 of the other 25 selective. Where all the functionals agreed it was right for 19 of 38. On 24 further cases it got 11, as does that same guess. This tests the slabs, the energies and that rule together, and says nothing of any one energy's accuracy. The simpler comparisons of rates that are given here weren't tested themselves, and neither they nor the methods' agreement should be read as a forecast of whether or where a film grows. Each surface is one small, ideal patch, which is taken to stay as it is. A rate is that of the most reactive site that was found, however scarce, so a face with few such sites can seem as reactive as one with many. Steps, grain boundaries, dirt, later reactions, the precursor's decomposition in the gas and the growth of nuclei are left out, so a ratio of first steps' rates isn't a film's selectivity. This method's transition states missed our check against measurements: r²SCAN+rVV10 put 18 of 19, mostly of small molecules on silicon and metals, lower against the gas than experiments do, and was off by 0.38 eV on average (76% of their mean size, or 3.7 decades in a rate at 250 °C), and rev-vdW-DF2 by 0.30 eV (59%). A second check judged r²SCAN+rVV10's mean errors by pass marks that we fixed beforehand. Its measurements are mostly of small molecules, and its desorptions mostly of weakly bound ones, near 200 K. The 55 free-energy barriers to desorption from metals were 22% off, mostly too high, which passes, but is no better than guessing one value for all (rev-vdW-DF2 was 30% off, mostly too low, and misses). Without Au and Ag r²SCAN+rVV10's error is 32%, which would miss. The 31 on bare oxides and graphite were 18% off, which passes (rev-vdW-DF2 was 29% off, and misses). The 20 prefactors of desorption were 1.5 decades off, mostly too high, which only just passes, but is no better than guessing one value for all. The 16 free-energy barriers to a first reaction on metals were 26% off, mostly too low, which misses (rev-vdW-DF2 was 26% off, mostly too low, and misses). The 14 free-energy barriers to a layer's decomposition on metals were 51% off, mostly too high, which misses, and is no better than guessing one value for all (rev-vdW-DF2 was 50% off, and misses). The worst was four times too high, in a perfect layer that left its fragments no free site, and 3 more layers gave no value. The 10 chances that a precursor reacts at a collision were 4.2 decades off, too high in 8, which misses, and is no better than guessing one value for all (rev-vdW-DF2 was 4.0 decades off, too high in 8, and misses). About half of those references are our estimates from the dose that saturates a face, whereas the calculation is for its best site. The 12 chances that H₂ or CH₄ reacts at a collision with a metal were 1.6 decades off, too high in 12, which passes (rev-vdW-DF2 was 1.0 decades off, too high in 10, and passes). The 43 full layers' densities were 27% off, which misses. On metals the outcome was right for 42 of 43 molecules that react on heating, and 18 of 27 that leave whole, which misses. Another 5 of its slowest cases hadn't ended. No rate was checked for a precursor of Mo, Ru or Hf, on a native oxide, or for any precursor on a layer. The SiO₂ slab isn't in its lowest form. The values here count from the slab as it was prepared, unless they say otherwise.", "definitions": "Energies are electronic ones, in eV, with no zero-point term. A binding energy, a top and a reaction energy count from the surface and the molecule apart, and are negative where they lie lower. A reaction's top is its highest saddle, or what stands in for one, and its products may lie higher still. Its barrier is that top above the whole molecule's bound state, as it's given. No barrier was searched between that state and the gas or a path's start, so the desorption barrier is taken as the binding's size. A reaction's values are those of the site where its path was followed, and its product may lie lower at another. A table of the fastest reaction's rates takes each method's own fastest at each temperature. But on a layer each reaction's way in from the gas was followed too, and gives the top where it's the harder step. A layer's loss counts from the intact layer, with any co-reactant apart. It's that of one of the better-held molecules, so a weaker one may go sooner, and the last ones later. A method that has no value for it is given r²SCAN+rVV10's in the fates. Those and the uptakes are a freshly dosed layer's, before any co-reactant. A star marks what is bound to the surface, and ·H a molecule or ligand that has taken up a hydrogen.", "rates": {"about": "Rates are by transition-state theory, from each named method's energies on r²SCAN+rVV10's structures, with a value for each temperature. The spread is the range of the methods' logarithms. rev-vdW-DF2 and optB88-vdW are close kin, so their agreement shows little. Gases are ideal, with their translation, rigid rotation, symmetry number and spin. Calculated vibrations are r²SCAN+rVV10's harmonic ones, of the whole molecule and of the surface's light atoms that it engages. A small imaginary one counts as real, and any under 50 cm⁻¹ is raised to that. Estimated vibrations come from a rule of ours, which turns a gas's rigid motions into soft vibrations and is fitted to calculated ones, so their prefactors are only typical ones. On 919 calculated states, most of them outside that fit, it misses the free energy's thermal part by 12% on average (about 13-fold in a rate at 280 °C), and by far more with bulky ligands, so it's shifted to match a like calculated state where there is one. For a bulky precursor that is bonded or reacting on an insulator's layer, that shift instead comes from fits of ours to how tightly its structure is held, made on about 4,000 calculated states. With each face left out in turn, they miss those states' thermal part by 5% on average (about threefold in a rate at 250 °C). They're less sure in the most crowded states, and at a top that is no saddle. Every site is taken to cover 0.2 nm², to match the calculated one, to ignore its neighbours and to trap each molecule that strikes it while it's empty. Desorption follows from that by detailed balance. “At once” marks a constant over kT/h, about 10¹³ s⁻¹, where this theory fails and no spread is given. A reaction's rate is how fast an unreacted site is converted for good, if that were its only reaction. A product can fall back until its by-product leaves, or until a further step uses it up, which is assumed to take a second. Only the time that a site spends unreacted is counted, so a rate can exceed that step's. A layer's group that leaves as a molecule counts as lost only once it's in the gas. An H atom that splits off an arriving molecule on a metal is assumed not to return. The rate includes the wait for a molecule, so it can't exceed the collisions, and methods that all reach that limit may still differ on the barrier. Tunnelling, other conformers and a weakly bound molecule's free gliding are left out, so the spread isn't the whole error. These are single steps on an ideal face, and not rates of growth.", "celsius": [150, 250, 350], "pressures_Pa": {"precursor": 10, "inhibitor": 100, "co-reactant": 100}}, "surfaces": {"TiN(100)": {"is": "bare TiN(100)", "work_function_eV": {"r²SCAN+rVV10": 2.79}}, "SiO₂": {"is": "amorphous SiO₂ with 4.1 OH per nm²", "note": "This is one patch of 1.5 nm² of one glass, whose sites differ from each other and from other patches'. It has strained small rings, and hollows about 5 Å deep.", "slab's_band_edges_from_the_vacuum_eV": {"r²SCAN+rVV10": {"highest_filled": -8.15, "lowest_empty": -1.93}, "HSE06-D3(BJ)": {"highest_filled": -9.09, "lowest_empty": -1.75}}}}, "precursor_on_the_clean_surfaces": {"TiN(100)": {"cell": "1.16 nm², 104 atoms before the gas, 3×3 k-points and 510 eV", "whole_molecule": {"held_by": "1 bond between its Ga and the face's N and 1 bond between its C and the face's Ti", "shortest_distances_Å": {"its Ga to the face's N": 2.07, "its C to the face's Ti": 2.66}, "its_most_stretched_bond": "Ga–C, by 3%", "bader_charge_of_the_bound_molecule_e": -0.15, "binding_energy_eV": {"r²SCAN+rVV10": -1.57, "rev-vdW-DF2": -1.22, "optB88-vdW": -1.33, "spread": "0.35 eV (22%)"}, "vibrations": "calculated", "desorption": {"log10_prefactor_per_second_at_250_C": 18.9, "log10_rate_constant_per_second": {"r²SCAN+rVV10": [1.3, 4.7, 7.0], "rev-vdW-DF2": [5.6, 8.2, 9.9], "optB88-vdW": [4.2, 7.1, 8.9], "spread": [4.3, 3.5, 2.9]}}}, "fastest_reaction_by_r²SCAN+rVV10_at_250_C": {"equation": "GaMe₃ → C₃H₈Ga* + H*, by C–H scission, on the face's metal atoms", "doubts": ["Some of these results are doubtful; see the notes after them."], "sort": "scission of one of its C–H bonds on the face's metal atoms", "lengths_at_its_top_Å": {"C–H, parting": 1.76}, "bader_charge_of_the_gas's_atoms_at_its_end_e": -1.04, "barrier_eV": {"r²SCAN+rVV10": 1.85, "rev-vdW-DF2": 1.84, "optB88-vdW": 1.83, "spread": "0.02 eV (1%)"}, "top_eV": {"r²SCAN+rVV10": 0.28, "rev-vdW-DF2": 0.63, "optB88-vdW": 0.51, "spread": "0.35 eV (125%)"}, "reaction_energy_eV": {"r²SCAN+rVV10": -0.57, "rev-vdW-DF2": -0.05, "optB88-vdW": -0.27, "spread": "0.52 eV (91%)"}, "vibrations": "calculated", "log10_prefactor_per_second_at_250_C": 12.8, "notes_on_the_results": {"doubts": ["By r²SCAN+rVV10 at 250 °C its H could return within a second, so its rate holds only if that H is carried off."]}}, "log10_rate_of_the_fastest_reaction_per_site_per_second": {"r²SCAN+rVV10": [-6.9, -4.1, -3.6], "rev-vdW-DF2": [-8.6, -7.3, -6.5], "optB88-vdW": [-6.6, -6.2, -5.5], "spread": [2.0, 3.2, 2.9]}, "other_reactions": [{"equation": "GaMe₃ → C₃H₈Ga* + H*, by C–H scission, with the H going to the face's N", "r²SCAN+rVV10": {"top_eV": -0.21, "reaction_energy_eV": -0.26}, "notes_on_the_results": {"doubts": ["At 250 °C its product mostly falls back."]}}, {"equation": "GaMe₃ → GaMe₂* + Me*", "doubts": ["Some of these results are doubtful; see the notes after them."], "r²SCAN+rVV10": {"top_eV": -0.2, "reaction_energy_eV": -0.92}, "notes_on_the_results": {"doubts": ["At 250 °C its product mostly falls back.", "Its saddle is very loose, or another motion's."]}}]}, "SiO₂": {"cell": "1.45 nm², 101 atoms before the gas, 1×1 k-points and 540 eV", "whole_molecule": {"held_by": "1 bond between its Ga and the face's O", "shortest_distances_Å": {"its Ga to the face's O": 2.28}, "bader_charge_of_the_bound_molecule_e": 0.02, "binding_energy_eV": {"r²SCAN+rVV10": -0.8, "rev-vdW-DF2": -0.57, "optB88-vdW": -0.76, "HSE06-D3(BJ)": -0.73, "ωB97M-V": -0.8, "spread": "0.23 eV (29%)"}, "vibrations": "calculated", "desorption": {"log10_prefactor_per_second_at_250_C": 17.9, "log10_rate_constant_per_second": {"r²SCAN+rVV10": [9.7, 11.3, 12.3], "rev-vdW-DF2": [12.5, "at once", "at once"], "optB88-vdW": [10.2, 11.7, 12.7], "HSE06-D3(BJ)": [10.6, 12.0, 12.9], "ωB97M-V": [9.8, 11.4, 12.4], "spread": [2.8, null, null]}}}, "fastest_reaction_by_r²SCAN+rVV10_at_250_C": {"equation": "O–H* + GaMe₃ → O–GaMe₂* + CH₄", "sort": "exchange of its Me with the face's O–H", "lengths_at_its_top_Å": {"O–H, parting": 1.23, "Ga–C, parting": 2.15, "H–C, forming": 1.41, "Ga–O, forming": 3.04}, "barrier_eV": {"r²SCAN+rVV10": 0.38, "rev-vdW-DF2": 0.25, "optB88-vdW": 0.28, "HSE06-D3(BJ)": 0.36, "ωB97M-V": 0.58, "spread": "0.33 eV (87%)"}, "top_eV": {"r²SCAN+rVV10": -0.43, "rev-vdW-DF2": -0.33, "optB88-vdW": -0.48, "HSE06-D3(BJ)": -0.37, "ωB97M-V": -0.22, "spread": "0.26 eV (60%)"}, "reaction_energy_with_the_by_product_in_the_gas_eV": {"r²SCAN+rVV10": -1.68, "rev-vdW-DF2": -1.6, "optB88-vdW": -1.73, "HSE06-D3(BJ)": -1.64, "ωB97M-V": -1.62, "spread": "0.13 eV (8%)"}, "desorption_barrier_of_the_by_product_eV": {"r²SCAN+rVV10": 0.11, "rev-vdW-DF2": 0.07, "optB88-vdW": 0.12, "HSE06-D3(BJ)": 0.09, "ωB97M-V": 0.11, "spread": "0.05 eV (45%)"}, "vibrations": "calculated", "log10_prefactor_per_second_at_250_C": 12.7}, "log10_rate_of_the_fastest_reaction_per_site_per_second": {"r²SCAN+rVV10": [4.0, 3.2, 2.5], "rev-vdW-DF2": [3.0, 2.2, 1.7], "optB88-vdW": [4.3, 3.6, 2.9], "HSE06-D3(BJ)": [3.6, 2.7, 2.1], "ωB97M-V": [1.7, 1.2, 0.8], "spread": [2.6, 2.4, 2.1]}}}, "inhibitor_on_the_clean_surfaces": {"TiN(100)": {"cell": "1.16 nm², 104 atoms before the gas, 3×3 k-points and 510 eV", "whole_molecule": {"held_by": "1 bond between its N and the face's Ti", "shortest_distances_Å": {"its N to the face's Ti": 2.53}, "its_most_stretched_bond": "Si–N, by 3%", "bader_charge_of_the_bound_molecule_e": -0.07, "binding_energy_eV": {"r²SCAN+rVV10": -1.21, "rev-vdW-DF2": -0.98, "optB88-vdW": -1.16, "spread": "0.23 eV (19%)"}, "vibrations": "calculated", "desorption": {"log10_prefactor_per_second_at_250_C": 19.3, "log10_rate_constant_per_second": {"r²SCAN+rVV10": [6.1, 8.7, 10.4], "rev-vdW-DF2": [8.9, 10.9, 12.2], "optB88-vdW": [6.8, 9.2, 10.8], "spread": [2.8, 2.2, 1.8]}}}, "fastest_reaction_by_r²SCAN+rVV10_at_250_C": {"equation": "SiMe₃(NMe₂) → C₅H₁₄NSi* + H*, by C–H scission, on the face's metal atoms", "doubts": ["Some of these results are doubtful; see the notes after them."], "sort": "scission of one of its C–H bonds on the face's metal atoms", "lengths_at_its_top_Å": {"C–H, parting": 1.67}, "bader_charge_of_the_gas's_atoms_at_its_end_e": -1.1, "barrier_eV": {"r²SCAN+rVV10": 1.55, "rev-vdW-DF2": 1.55, "optB88-vdW": 1.56, "spread": "0.01 eV (1%)"}, "top_eV": {"r²SCAN+rVV10": 0.33, "rev-vdW-DF2": 0.57, "optB88-vdW": 0.41, "spread": "0.24 eV (73%)"}, "vibrations": "calculated", "log10_prefactor_per_second_at_250_C": 12.3, "notes_on_the_results": {"doubts": ["By r²SCAN+rVV10 at 250 °C its H could return within a second, so its rate holds only if that H is carried off."]}}, "log10_rate_of_the_fastest_reaction_per_site_per_second": {"r²SCAN+rVV10": [-4.5, -4.0], "rev-vdW-DF2": [-7.8, -6.7, -5.9], "optB88-vdW": [-5.9, -4.6]}, "other_reactions": [{"equation": "SiMe₃(NMe₂) → C₅H₁₄NSi* + H*, by C–H scission, with the H going to the face's N", "r²SCAN+rVV10": {"top_eV": -0.11}, "notes_on_the_results": {"doubts": ["At 250 °C its product mostly falls back."]}}, {"equation": "SiMe₃(NMe₂) → SiMe₃* + NMe₂*", "r²SCAN+rVV10": {"top_eV": 0.04}, "notes_on_the_results": {"doubts": ["At 250 °C its product mostly falls back."]}}]}, "SiO₂": {"cell": "1.45 nm², 101 atoms before the gas, 1×1 k-points and 540 eV", "whole_molecule": {"held_by": "1 hydrogen bond between its N and the face's H", "shortest_distances_Å": {"its N to the face's H": 1.61}, "its_most_stretched_bond": "Si–N, by 3%", "bader_charge_of_the_bound_molecule_e": 0.12, "binding_energy_eV": {"r²SCAN+rVV10": -1.08, "rev-vdW-DF2": -1.06, "optB88-vdW": -1.3, "HSE06-D3(BJ)": -1.18, "ωB97M-V": -1.06, "spread": "0.24 eV (22%)"}, "vibrations": "calculated", "desorption": {"log10_prefactor_per_second_at_250_C": 18.4, "log10_rate_constant_per_second": {"r²SCAN+rVV10": [6.5, 8.8, 10.3], "rev-vdW-DF2": [6.8, 9.0, 10.5], "optB88-vdW": [4.0, 6.7, 8.6], "HSE06-D3(BJ)": [5.4, 7.9, 9.6], "ωB97M-V": [6.9, 9.1, 10.6], "spread": [2.9, 2.4, 2.0]}}}, "fastest_reaction_by_r²SCAN+rVV10_at_250_C": {"equation": "O–H* + SiMe₃(NMe₂) → O–SiMe₃* + HNMe₂", "doubts": ["Some of these results are doubtful; see the notes after them."], "sort": "exchange of its NMe₂ with the face's O–H", "lengths_at_its_top_Å": {"O–H, parting": 2.16, "H–N, forming": 1.02, "Si–O, forming": 1.93}, "barrier_eV": {"r²SCAN+rVV10": 0.45, "rev-vdW-DF2": 0.48, "optB88-vdW": 0.43, "HSE06-D3(BJ)": 0.54, "ωB97M-V": 0.38, "spread": "0.16 eV (36%)"}, "top_eV": {"r²SCAN+rVV10": -0.64, "rev-vdW-DF2": -0.59, "optB88-vdW": -0.87, "HSE06-D3(BJ)": -0.64, "ωB97M-V": -0.68, "spread": "0.28 eV (44%)"}, "reaction_energy_with_the_by_product_in_the_gas_eV": {"r²SCAN+rVV10": -0.99, "rev-vdW-DF2": -0.92, "optB88-vdW": -1.02, "HSE06-D3(BJ)": -1.01, "ωB97M-V": -1.0, "spread": "0.10 eV (10%)"}, "desorption_barrier_of_the_by_product_eV": {"r²SCAN+rVV10": 0.51, "rev-vdW-DF2": 0.47, "optB88-vdW": 0.66, "HSE06-D3(BJ)": 0.54, "ωB97M-V": 0.54, "spread": "0.19 eV (37%)"}, "vibrations": "calculated", "log10_prefactor_per_second_at_250_C": 12.1, "notes_on_the_results": {"doubts": ["An approximate top stands in for its transition state, so its rate is rough.", "Its top is a saddle that a separate search of ours found, and wasn't converged again here."]}}, "log10_rate_of_the_fastest_reaction_per_site_per_second": {"r²SCAN+rVV10": [4.4, 3.3, 2.6], "rev-vdW-DF2": [3.8, 2.8, 2.2], "optB88-vdW": [5.2, 5.1, 4.4], "HSE06-D3(BJ)": [4.1, 3.3, 2.6], "ωB97M-V": [4.8, 3.7, 2.9], "spread": [1.4, 2.3, 2.2]}}}, "inhibitor_layers": {"TiN(100)": {"form": "a layer of SiC₅H₁₄N from SiMe₃(NMe₂), held by C–Ti and N–Ti bonds (SiMe₃(NMe₂) → SiC₅H₁₄N* + ½ H₂)", "doubts": ["Some of these results are doubtful; see the notes after them."], "molecules_in_the_cell": 4, "molecules_per_nm2": 2.2, "height_Å": 5.5, "bonds_to_the_face": {"C–Ti": {"for_each_molecule": 1.0, "mean_Å": 2.22}, "N–Ti": {"for_each_molecule": 1.0, "mean_Å": 2.41}}, "share_of_the_face_hidden_from_above": 0.92, "widest_opening_from_above_Å": 1.5, "widest_opening_with_one_missing_Å": 5.3, "energy_of_adding_the_first_eV": {"r²SCAN+rVV10": -0.99, "rev-vdW-DF2": -0.67, "optB88-vdW": -0.88, "spread": "0.32 eV (32%)"}, "notes_on_the_results": {"doubts": ["By r²SCAN+rVV10 this form wouldn't be taken up in 100 s at 100 Pa and then stay for a second, between 100 and 300 °C, so the layer may not form.", "The program warned of the cell with 1 molecule (density in vacuum).", "The program warned of the cell with 2 molecules (density in vacuum).", "The program warned of the cell with 3 molecules (density in vacuum).", "The program warned of the cell with 4 molecules (density in vacuum).", "The program warned of the cell with 5 molecules (density in vacuum).", "The program warned of the layer with a hole (density in vacuum)."]}}, "SiO₂": {"form": "a layer of SiC₃H₉ from SiMe₃(NMe₂), held by Si–O bonds, in place of some of the face's H (SiMe₃(NMe₂) + H* → SiC₃H₉* + C₂H₇N)", "molecules_in_the_cell": 4, "molecules_per_nm2": 2.8, "height_Å": 3.1, "bonds_to_the_face": {"Si–O": {"for_each_molecule": 1.0, "mean_Å": 1.67}}, "share_of_the_face_hidden_from_above": 0.79, "widest_opening_from_above_Å": 3.2, "widest_opening_with_one_missing_Å": 5.1, "face's_protons_left_in_the_cell": {"O–H": 2}, "energy_of_adding_the_first_eV": {"r²SCAN+rVV10": -1.06, "rev-vdW-DF2": -0.97, "optB88-vdW": -1.11, "HSE06-D3(BJ)": -1.12, "ωB97M-V": -1.06, "spread": "0.15 eV (14%)"}, "loss_by_heat": {"equation": "C₃H₉OSi* + H* → C₃H₁₀OSi", "doubts": ["Some of these results are doubtful; see the notes after them."], "top_eV": {"r²SCAN+rVV10": 1.49, "rev-vdW-DF2": 1.39, "optB88-vdW": 1.46, "HSE06-D3(BJ)": 1.59, "ωB97M-V": 1.52, "spread": "0.20 eV (13%)"}, "reaction_energy_with_the_by_product_in_the_gas_eV": {"r²SCAN+rVV10": 2.16, "rev-vdW-DF2": 1.95, "optB88-vdW": 2.21, "HSE06-D3(BJ)": 2.31, "ωB97M-V": 2.17, "spread": "0.36 eV (17%)"}, "vibrations": "calculated and estimated", "log10_rate_per_molecule_per_second": {"r²SCAN+rVV10": [-5.6, -1.4, 1.1], "rev-vdW-DF2": [-3.7, -0.4, 1.9], "optB88-vdW": [-6.0, -1.5, 1.2], "HSE06-D3(BJ)": [-7.2, -2.5, 0.2], "ωB97M-V": [-5.7, -1.7, 0.8], "spread": [3.5, 2.1, 1.7]}, "notes_on_the_results": {"doubts": ["Its top has no imaginary vibration among the atoms that were moved, so it's very flat, or needs more of the face to move.", "A path with a saddle 0.28 eV lower was passed over, for its poorer product or its other stages.", "The step C₃H₉OSi* + H* → C₃H₁₀OSi uses up a cell's 2 remaining acidic H, so by itself it can take at most 2 of its 4 molecules, and only thins the layer.", "The layer is crowded, in that its weakest molecule gains 0.4 eV less than a lone one in r²SCAN+rVV10. Any one molecule's loss can relieve that, so a fast loss may only thin the layer."]}}, "loss_by_H₂O": {"equation": "C₃H₉Si* + H₂O → C₃H₁₀OSi + H*", "doubts": ["Some of these results are doubtful; see the notes after them."], "top_eV": {"rev-vdW-DF2": 1.15, "HSE06-D3(BJ)": 1.27, "ωB97M-V": 1.22}, "reaction_energy_with_the_by_product_in_the_gas_eV": {"rev-vdW-DF2": 0.29, "optB88-vdW": 0.51, "HSE06-D3(BJ)": 0.46, "ωB97M-V": 0.45}, "vibrations": "calculated", "log10_rate_per_molecule_per_second": {"rev-vdW-DF2": [-12.5, -9.8], "HSE06-D3(BJ)": [-14.0, -11.0, -9.0], "ωB97M-V": [-13.4, -10.5, -8.6]}, "notes_on_the_results": {"doubts": ["The layer is crowded, in that its weakest molecule gains 0.4 eV less than a lone one in r²SCAN+rVV10. Any one molecule's loss can relieve that, so a fast loss may only thin the layer."]}}}}, "precursor_on_a_full_layer": {"TiN(100)": "It wasn't calculated, since this layer isn't shown to stay at any of these temperatures, by any of the methods.", "SiO₂": {"note": "These take the layer as given, though r²SCAN+rVV10 doesn't show it to stay at 350 °C.", "cell": "1.45 nm², with 149 atoms in the slab and its layer, 1×1 k-points and a cutoff of 540 eV", "whole_molecule": {"held_by": "no bond or hydrogen bond, going by distances", "shortest_distances_Å": {"its Ga to the face's O": 3.23}, "height_of_its_Ga_above_the_undisturbed_layer's_highest_heavy_atom_Å": -0.5, "bader_charge_of_the_bound_molecule_e": 0.01, "binding_energy_eV": {"r²SCAN+rVV10": -0.52, "rev-vdW-DF2": -0.4, "optB88-vdW": -0.69, "HSE06-D3(BJ)": -0.53, "ωB97M-V": -0.62, "spread": "0.29 eV (56%)"}, "vibrations": "estimated", "desorption": {"log10_prefactor_per_second_at_250_C": 16.1, "log10_rate_constant_per_second": {"r²SCAN+rVV10": [11.2, 12.2, 12.8], "rev-vdW-DF2": [12.7, "at once", "at once"], "optB88-vdW": [9.3, 10.6, 11.5], "HSE06-D3(BJ)": [11.1, 12.0, 12.7], "ωB97M-V": [10.0, 11.2, 12.0], "spread": [3.4, null, null]}}}, "fastest_reaction_by_r²SCAN+rVV10_at_250_C": {"equation": "O–H* + GaMe₃ → O–GaMe₂* + CH₄", "sort": "exchange of its Me with the face's O–H", "lengths_at_its_top_Å": {"O–H, parting": 1.25, "Ga–C, parting": 2.16, "H–C, forming": 1.36, "Ga–O, forming": 2.22}, "barrier_eV": {"r²SCAN+rVV10": 1.48, "rev-vdW-DF2": 1.61, "optB88-vdW": 1.66, "HSE06-D3(BJ)": 1.7, "ωB97M-V": 1.63, "spread": "0.22 eV (15%)"}, "top_eV": {"r²SCAN+rVV10": 0.96, "rev-vdW-DF2": 1.21, "optB88-vdW": 0.97, "HSE06-D3(BJ)": 1.16, "ωB97M-V": 1.01, "spread": "0.25 eV (26%)"}, "reaction_energy_with_the_by_product_in_the_gas_eV": {"r²SCAN+rVV10": -1.02, "rev-vdW-DF2": -0.79, "optB88-vdW": -1.03, "HSE06-D3(BJ)": -0.91, "ωB97M-V": -1.09, "spread": "0.30 eV (29%)"}, "desorption_barrier_of_the_by_product_eV": "The products lie under 0.1 eV higher apart than where the path ended, which may be a strained state.", "vibrations": "calculated and estimated", "log10_prefactor_per_second_at_250_C": 9.0}, "log10_rate_of_the_fastest_reaction_per_site_per_second": {"r²SCAN+rVV10": [-14.5, -12.3, -10.8], "rev-vdW-DF2": [-17.5, -14.8, -12.9], "optB88-vdW": [-14.7, -12.5, -10.9], "HSE06-D3(BJ)": [-17.0, -14.3, -12.5], "ωB97M-V": [-15.1, -12.8, -11.2], "spread": [3.0, 2.5, 2.1]}, "other_reactions": [{"equation": "O–[C₃H₉Si]* + GaMe₃ → O–GaMe₂* + [C₃H₉Si]Me, where the inhibitor's group is in square brackets", "r²SCAN+rVV10": {"top_eV": 1.57, "reaction_energy_with_the_by_product_in_the_gas_eV": 0.26}}]}}, "precursor_on_a_layer_with_one_molecule_missing": {"TiN(100)": "It wasn't calculated, since this layer isn't shown to stay at any of these temperatures, by any of the methods.", "SiO₂": {"note": "These take the layer as given, though r²SCAN+rVV10 doesn't show it to stay at 350 °C.", "cell": "1.45 nm², with 137 atoms in the slab and its layer, 1×1 k-points and a cutoff of 540 eV", "whole_molecule": {"held_by": "bonding of its Ga to the face's O", "shortest_distances_Å": {"its Ga to the face's O": 2.26}, "height_of_its_Ga_above_the_undisturbed_layer's_highest_heavy_atom_Å": 0.0, "bader_charge_of_the_bound_molecule_e": -0.02, "binding_energy_eV": {"r²SCAN+rVV10": -0.65, "rev-vdW-DF2": -0.48, "optB88-vdW": -0.69, "HSE06-D3(BJ)": -0.63, "ωB97M-V": -0.67, "spread": "0.21 eV (32%)"}, "vibrations": "estimated", "desorption": {"log10_prefactor_per_second_at_250_C": 17.8, "log10_rate_constant_per_second": {"r²SCAN+rVV10": [11.5, 12.8, "at once"], "rev-vdW-DF2": ["at once", "at once", "at once"], "optB88-vdW": [11.0, 12.3, "at once"], "HSE06-D3(BJ)": [11.8, 12.9, "at once"], "ωB97M-V": [11.3, 12.6, "at once"]}}}, "fastest_reaction_by_r²SCAN+rVV10_at_250_C": {"equation": "O–H* + GaMe₃ → O–GaMe₂* + CH₄", "sort": "exchange of its Me with the face's O–H", "lengths_at_its_top_Å": {"O–H, parting": 1.16, "Ga–C, parting": 2.2, "H–C, forming": 1.48, "Ga–O, forming": 2.12}, "barrier_eV": {"r²SCAN+rVV10": 0.85, "rev-vdW-DF2": 0.88, "optB88-vdW": 0.88, "HSE06-D3(BJ)": 0.96, "ωB97M-V": 0.99, "spread": "0.14 eV (16%)"}, "top_eV": {"r²SCAN+rVV10": 0.2, "rev-vdW-DF2": 0.4, "optB88-vdW": 0.19, "HSE06-D3(BJ)": 0.33, "ωB97M-V": 0.32, "spread": "0.21 eV (105%)"}, "reaction_energy_with_the_by_product_in_the_gas_eV": {"r²SCAN+rVV10": -1.54, "rev-vdW-DF2": -1.31, "optB88-vdW": -1.52, "HSE06-D3(BJ)": -1.41, "ωB97M-V": -1.54, "spread": "0.23 eV (15%)"}, "desorption_barrier_of_the_by_product_eV": {"r²SCAN+rVV10": 0.19, "rev-vdW-DF2": 0.18, "optB88-vdW": 0.27, "HSE06-D3(BJ)": 0.21, "ωB97M-V": 0.21, "spread": "0.09 eV (47%)"}, "vibrations": "calculated and estimated", "log10_prefactor_per_second_at_250_C": 11.8}, "log10_rate_of_the_fastest_reaction_per_site_per_second": {"r²SCAN+rVV10": [-4.2, -3.8, -3.5], "rev-vdW-DF2": [-6.6, -5.7, -5.1], "optB88-vdW": [-4.0, -3.7, -3.4], "HSE06-D3(BJ)": [-5.8, -5.0, -4.5], "ωB97M-V": [-5.6, -4.9, -4.4], "spread": [2.6, 2.0, 1.7]}, "other_reactions": [{"equation": "O–[C₃H₉Si]* + GaMe₃ → O–GaMe₂* + [C₃H₉Si]Me, where the inhibitor's group is in square brackets", "doubts": ["Some of these results are doubtful; see the notes after them."], "r²SCAN+rVV10": {"top_eV": 1.53, "reaction_energy_with_the_by_product_in_the_gas_eV": -0.05}, "notes_on_the_results": {"doubts": ["Other bonds changed too, or an inhibitor was pushed up, and the energies include that."]}}]}}, "comparison": {"about": "These are calculated steps on ideal slabs, and no forecast of whether or where a film grows, even where the methods agree. A rule that we built on such steps called 22 of 50 published cases of selective deposition rightly (44%), where always saying “no selectivity” gets 25. What follows comes from the same states as the rates above. The precursor's uptake is how often an empty site gains it for at least a second. Where the bound molecule stays that long, every collision is assumed to count, less any that a calculated saddle before that state turns back. Otherwise it's the collisions times the chance of its likeliest reaction that leaves its central atom there. It has a range where a product can fall back or carry that atom off, or where the whole molecule, if it ignored its neighbours, would fill most sites but leaves within a second, as the further step that uses that state up takes a second or no time. Where r²SCAN+rVV10 has a by-product leave within that second, its calculated exit is the further step, and gives no range. By our own criterion the inhibitor stays where a lone molecule takes the layer's form within 100 s at 100 Pa, and then can't return to the gas within a second. A form that loses an H to a metal, or an acidic one to a bare metallic nitride's N or a metal's adsorbed O (whose hop to the metal is assumed), stays instead unless it's over 0.2 eV uphill in free energy, with that H adsorbed or gone as H₂ at 0.1 Pa, and always where we lack the H's energy. The layer is then taken to be complete, unless heat removes one of its molecules, or takes one over the top of a scission on a metal (other than a β hydrogen's), within a second, which may only thin it, and the precursor then has no rate. Nor has it where a form that wouldn't last crosses such a top, or loses one of two fragments other than H, sooner than it returns to the gas. Otherwise, where no form stays the surface is taken to be clean, though a few molecules may still break there, and where only another form does, whose layer wasn't calculated, the precursor has no rate. A layer is full by our own cut-off on what a further molecule gains, and a missing molecule's site is as it was before the inhibitor came. Further bonds, cross-links and reactions of a molecule's leftover ligands are left out, and only a few sorts of loss were searched. A form that has given off a by-product is assumed not to return, though on a hydroxylated oxide it might, by taking a neighbouring OH's proton.", "the_inhibitor's_fate": {"TiN(100)": {"r²SCAN+rVV10": ["reacts too slowly to stay", "reacts too slowly to stay", "reacts too slowly to stay"], "rev-vdW-DF2": ["reacts too slowly to stay", "reacts too slowly to stay", "reacts too slowly to stay"], "optB88-vdW": ["reacts too slowly to stay", "reacts too slowly to stay", "reacts too slowly to stay"]}, "SiO₂": {"r²SCAN+rVV10": ["stays", "stays", "is thinned by heat"], "rev-vdW-DF2": ["stays", "stays", "is thinned by heat"], "optB88-vdW": ["stays", "stays", "is thinned by heat"], "HSE06-D3(BJ)": ["stays", "stays", "is thinned by heat"], "ωB97M-V": ["stays", "stays", "is thinned by heat"]}}, "log10_of_the_precursor's_uptake_on_TiN(100)_over_that_on_SiO₂": {"without the inhibitor": {"r²SCAN+rVV10": ["-7.8 to 0.4", "-7.2 to -2.6", "-6.2 to -2.3"], "rev-vdW-DF2": ["-11.6 to -5.6", "-9.6 to -4.7", "-8.2 to -4.0"], "optB88-vdW": ["-10.4 to 0.1", "-9.8 to -5.0", "-8.4 to -4.3"], "spread": [6.0, 2.6, 2.2]}}, "at_250_C": {"the inhibitor": "By r²SCAN+rVV10, on TiN(100) the inhibitor reacts too slowly to stay, and on SiO₂ it stays. On TiN(100) the inhibitor would react in about 10^4.5 s, so a longer dose or a slightly lower barrier would leave some of it. On SiO₂ the inhibitor's own barrier is rough, as its top is no saddle. On SiO₂ heat removes a better-held molecule of the layer in very roughly 10^1 s (C₃H₉OSi* + H* → C₃H₁₀OSi, +2.2 eV), but that uses up the acidic H, and so only thins it. What that leaves can differ from the calculated gap. On SiO₂ one more molecule would still lower the free energy, by about 0.5 eV. On SiO₂ our full layer is denser than most measured trimethylsilyl layers on silica, so a real one may block far less.", "without the inhibitor": "By r²SCAN+rVV10, on TiN(100) the precursor is taken up by reacting (GaMe₃ → C₃H₈Ga* + H*, by C–H scission, on the face's metal atoms), at about 10^-4 s⁻¹, or at about 10^1 s⁻¹ if the product of another path (GaMe₃ → C₃H₈Ga* + H*, by C–H scission, with the H going to the face's N), which can fall back, is used up at once. On TiN(100) that holds only if the H that it loses doesn't return. On SiO₂ the precursor is taken up by reacting (O–H* + GaMe₃ → O–GaMe₂* + CH₄), at about 10^3 s⁻¹. Its calculated uptake is at least tenfold faster on SiO₂ by all 3 methods."}}, "run_times": {"about": "Measured hours of all the calculations that this pair draws on, most of which other records share. A card is a GPU.", "programs": ["dft", "dft", "PET-MAD-S 1.6.0", "simple-dftd3 1.7"], "r²SCAN+rVV10": {"core_hours": 885.46}, "rev-vdW-DF2": {"core_hours": 82.8}, "optB88-vdW": {"core_hours": 80.37}, "HSE06-D3(BJ)": {"core_hours": 36.23, "card_hours": 0.13}, "ωB97M-V": {"core_hours": 156.6, "card_hours": 0.23}, "searches, and other runs": {"core_hours": 424.33, "card_hours": 0.18}}}